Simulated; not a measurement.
{"material": "amorphous Zn₇₅In₁₇Sn₈ oxide", "nominal_atomic_percent": {"In": 7.85, "O": 53.81, "Sn": 3.7, "Zn": 34.64}, "how_its_cells_were_made": "The learned potential PET-MAD-S 1.6 cooled 6 melts of about 101 atoms (starting temperature 2400 to 3000 K) at 54 to 200 K/ps, with its pressure corrected to DFT's, to 45% of their starting temperature, and then to 300 K in a few ps. VASP, in r²SCAN+rVV10 without spin, then relaxed each glass's atoms and volume at 0 K. Springs kept the hot anions from pairing. So fast a quench leaves more disorder than a real glass has, and the composition may really crystallise or unmix.", "cell": "Number 1 of 6. One cell's values scatter about the glass's.", "atoms_in_the_cell": {"In": 8, "O": 55, "Sn": 4, "Zn": 35}, "structure": {"method": "A learned potential's quench, last relaxed in r²SCAN+rVV10 by our DFT code.", "cubic_cell_side_angstrom": 10.668, "positions_angstrom": {"In": [[6.96, 10.48, 3.79], [0.65, 6.57, 8.9], [4.94, 5.91, 6.64], [3.53, 6.91, 0.96], [9.06, 1.77, 9.44], [5.45, 9.17, 6.61], [8.91, 2.86, 2.27], [6.69, 9.78, 9.64]], "O": [[4.68, 10.3, 8.24], [6.61, 8.24, 8.3], [0.5, 8.04, 4.28], [9.26, 6.19, 9.0], [1.72, 9.26, 7.53], [1.63, 0.27, 4.14], [2.44, 10.27, 10.21], [6.93, 1.7, 2.86], [5.56, 2.44, 7.8], [3.74, 9.71, 5.22], [8.43, 3.53, 8.76], [3.95, 7.66, 7.49], [3.05, 7.0, 4.52], [5.63, 9.28, 2.77], [10.53, 5.13, 3.87], [8.11, 7.2, 3.18], [0.27, 10.57, 1.35], [3.61, 0.84, 2.19], [4.73, 8.49, 10.47], [6.45, 5.58, 8.02], [8.56, 1.52, 0.73], [1.05, 6.46, 6.85], [7.3, 6.45, 0.31], [2.15, 7.57, 10.02], [1.35, 4.77, 9.65], [3.39, 2.56, 10.07], [10.64, 3.78, 6.6], [5.92, 7.49, 5.45], [5.48, 4.99, 4.82], [9.37, 8.37, 6.89], [2.29, 5.58, 2.04], [10.13, 2.36, 3.84], [7.82, 9.13, 0.63], [10.58, 0.39, 6.31], [5.62, 0.55, 0.02], [2.56, 3.92, 4.77], [7.64, 4.39, 3.04], [2.47, 1.64, 7.27], [6.82, 10.51, 5.82], [2.6, 8.68, 1.91], [5.14, 6.6, 2.32], [4.49, 5.55, 10.33], [8.97, 10.19, 3.36], [1.61, 2.85, 1.83], [8.35, 0.03, 8.59], [7.62, 2.94, 5.43], [4.92, 2.0, 5.03], [10.39, 7.64, 1.37], [8.63, 5.85, 5.98], [9.72, 4.45, 1.09], [0.22, 1.07, 8.86], [4.81, 3.7, 2.45], [3.47, 4.57, 7.34], [6.69, 3.65, 0.11], [10.43, 8.7, 9.57]], "Sn": [[1.08, 8.97, 0.52], [10.19, 9.86, 7.89], [3.33, 8.96, 8.95], [6.18, 3.27, 4.0]], "Zn": [[5.88, 6.77, 9.55], [1.32, 6.43, 3.47], [6.75, 7.78, 1.8], [3.73, 5.04, 3.59], [2.05, 1.36, 9.36], [3.25, 4.42, 9.31], [6.41, 3.82, 8.81], [4.74, 7.84, 3.88], [5.82, 5.0, 1.23], [9.31, 3.88, 5.04], [7.2, 6.19, 4.6], [8.0, 7.12, 7.56], [9.66, 8.38, 3.11], [8.38, 4.85, 10.37], [3.84, 0.7, 4.09], [10.3, 0.49, 4.42], [2.18, 9.05, 3.8], [1.11, 3.49, 3.62], [3.85, 2.82, 6.47], [6.49, 1.94, 0.95], [2.18, 0.03, 6.19], [3.56, 2.66, 1.38], [4.69, 1.4, 9.15], [9.03, 10.41, 1.36], [4.38, 10.0, 1.23], [8.95, 7.62, 10.6], [6.67, 1.63, 6.47], [1.72, 4.72, 6.31], [1.05, 4.47, 0.85], [2.39, 7.76, 6.24], [9.19, 4.73, 7.52], [1.59, 0.95, 2.24], [10.18, 7.07, 5.69], [9.2, 5.74, 2.5], [0.55, 2.08, 7.07]]}}, "density": {"method": "The volume that VASP's r²SCAN+rVV10 gave after the learned potential's quench.", "known_error": "It was 4% from the measured density (root mean square) in 45 oxide glasses and dense films.", "g_per_cm3": 6.24}, "thermal_conductivity": {"method": "Calculated by the harmonic theory of Allen and Feldman, in r²SCAN+rVV10 without spin, by our plane-wave PAW DFT code. That relaxed the cell's atoms again at its volume, to 0.003 eV/Å, and found its force constants by perturbation theory, at 500 eV and Γ. They were interpolated to 4×4×4 wavevectors, with the long-ranged forces of the Born charges. A mode's diffusivity sums its couplings to the others by the heat flux, and we gave that sum's delta function a Gaussian's standard deviation of 0.91 meV, which is four spacings of the lower half of the modes. The modes have Bose–Einstein statistics, and the structure is frozen at every temperature. Anharmonicity, the long free paths of sound waves, any electrons' heat and a film's interfaces are left out.", "known_error": "It usually reads low, and it failed its check on films. For about 55 bulk oxide glasses at room temperature, it gave a median 0.8 of the measured value, and 0.65 to 1.1 for eight in ten. About a quarter of those were measured as diffusivities, which we multiplied by our own heat capacities. For 19 oxide and nitride films the median was 0.8 too, but that range was 0.5 to 1.6, and it predicted the changes between one laboratory's films no better than assuming none. In–Zn and In–Ga–Zn oxides read 0.45 to 0.75, and no oxide of Hf or Zr could be checked. Other temperatures are nearly unchecked, and the cold values can be much lower still, as Si₃N₄'s was at 100 K.", "cautions": ["Some of these results are doubtful; see the notes after them."], "at_300_k_w_per_m_k": 0.876, "along_x_y_and_z_at_300_k_w_per_m_k": [0.871, 0.896, 0.859], "by_temperature_w_per_m_k": {"100 K": 0.528, "150 K": 0.674, "200 K": 0.77, "250 K": 0.833, "300 K": 0.876, "400 K": 0.926, "500 K": 0.952, "600 K": 0.968}, "notes_on_the_results": {"cautions": ["In this cell, the Bragg reflections are near or over our limit for a glass, so there may be some crystalline order."]}}, "dielectric_response": {"method": "Perturbation theory in r²SCAN+rVV10 by our DFT code, on a shifted 2×2×2 mesh, with the ions' part from the harmonic modes at Γ. One soft mode can dominate that part in a cell.", "known_error": "These weren't themselves checked against measurements. In 356 oxide cells both constants were a median 2% above those of a method in VASP, whose static constant erred by about 25% against measured oxides. That one was 1.6 to 1.8 times too high for five of nine films with much La or Zr, and only 0.4 to 0.6 of the four highest measured constants, those of Nb₂O₅, SrTa₂O₆, LaLuO₃ and a bismuth borate.", "electronic_dielectric_constant": 4.46, "static_dielectric_constant": 16.0, "mean_born_charges_e": {"In": 3.2, "O": -2.13, "Sn": 3.97, "Zn": 2.17}}, "notes_on_the_results": {"remarks": ["2 of the 6 melts showed Bragg peaks at first, and ended amorphous only when cooled again, faster."]}, "run_times": ["r²SCAN+rVV10 relaxation, perturbation theory with a field and Allen–Feldman sums in our DFT code (102 atoms): 613 s on 16 vCPUs (AMD EPYC)."]}